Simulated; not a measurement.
{"formula": "ZnBeTe2", "space_group": "P3m1", "property": "refractive index and optical absorption", "method": {"name": "r²SCAN with spin–orbit coupling, by independent particles, with the shift that would give HSE06's gap without the coupling, and without excitons, local fields or phonons", "program": "dft", "known_error": "In our tests it missed 15 measured gaps of compounds of Tl, Pb or Bi by 0.4 eV on average, mostly too low, and eight refractive indices were 4% too high."}, "notes": ["Each transition is smeared by 0.1 eV, which limits how well an onset is placed.", "The onsets share the error of HSE06's gap. In our tests on 150 semiconductors to which it gave 1 to 4 eV, HSE06 missed the measured gap by 0.3 eV on average, and was up to about 1 eV too narrow in ionic ones.", "The remaining notes are on the crystal's structure and ground state.", "The gap in r²SCAN+rVV10 is typically 20 to 30% too narrow, by our tests.", "With spin–orbit coupling a gap in r²SCAN+rVV10 is usually too narrow, so it needn't be nearer the real one than the gap without."], "values": {"refractive_index_at_long_wavelengths": 2.65, "electronic_permittivity": 7.03, "refractive_index_at_589_nm": 2.84, "refractive_index_at_589_nm_by_polarisation": {"across c": 2.81, "along c": 2.9}, "birefringence_at_long_wavelengths": 0.064, "birefringence_at_589_nm": 0.083, "abbe_number": null, "onset_of_direct_absorption_at_1_per_μm_eV": 2.85, "onset_above_band_gap_eV": 0.6, "onset_of_direct_absorption_at_10_per_μm_eV": 3.78, "direct_absorption_at_589_nm_per_μm": 0, "efficiency_of_an_ideal_solar_cell_0.5_μm_thick_by_direct_absorption_percent": 6.3}, "structure": {"cell": {"a": 4.13, "c": 6.838}, "sites": [["Zn", "1a", 0, 0, 0], ["Be", "1b", "1/3", "2/3", 0.495], ["Te", "1a", 0, 0, 0.3829], ["Te", "1b", "1/3", "2/3", 0.8527]], "relaxed_in": "r²SCAN+rVV10", "starting_structure": "a calculated one from the Alexandria database"}, "ground_state": {"method": "r²SCAN+rVV10", "program": "dft", "energy_above_hull_meV_per_atom": 34, "magnetic_order": "none"}, "notes_on_the_results": {"notes": ["Every transition is moved up by 0.42 eV, which without the coupling would make the least direct gap 2.79 eV, as in HSE06. The coupling narrows r²SCAN's least direct gap by 0.29 eV, to 2.08 eV, which the shift makes 2.50 eV. It narrows r²SCAN's band gap by 0.29 eV, and the same change turns the 2.54 eV in HSE06 into 2.25 eV.", "Direct absorption that is under 1 per μm, but can still matter in a thick piece, begins at the least direct gap of 2.50 eV.", "Some polarisation reaches 1 per μm at 2.78 eV, and at 2.97 eV all of them do, a spread of 0.18 eV. By axis, it is first reached at 2.78 eV across c and 2.97 eV along c.", "Up to 10 eV, the mean ε₂, smoothed by 0.1 eV, has a peak of 18 at 5.1 eV.", "The mean index rises by 0.1701 from 656 to 486 nm, for an Abbe number of 10.8, which doesn't count, since the crystal absorbs at or near those wavelengths.", "Sunlight (AM1.5G) offers 9.8 mA/cm² above the band gap of 2.25 eV, of which a film 500 nm thick on a mirror, with no reflection at its front, absorbs 3.5 by direct transitions. With only the radiative loss of a perfect absorber with that gap, a film's efficiency would be 6.3%.", "Without the coupling, by the same functional and shift, absorption would reach 1 per μm at 3.00 eV, which is 0.46 eV above its band gap of 2.54 eV; the spread between polarisations would be 0.33 eV; the index at 589 nm would be 2.83; a film's efficiency would be 4.3%."]}, "run_times": {"this_property": ["r²SCAN single point, 2 runs (4 atoms): 4 s (144 k-points) and 6 s (450 k-points) on 4 vCPUs (AMD EPYC).", "r²SCAN single point with band energies, 3 runs (4 atoms, 144 k-points): from 5 s (bands at 19 k-points) to 9 s (bands at 83 k-points) on 4 vCPUs (AMD EPYC), summing to 19 s.", "HSE06 single point with band energies (4 atoms, 144 k-points, bands at 1 k-point): 9 s on 16 vCPUs (AMD EPYC).", "r²SCAN+SOC single point with band energies (4 atoms, 144 k-points, with a search for the band edges over many further k-points): 7 s on 16 vCPUs (AMD EPYC).", "r²SCAN+SOC single point with independent-particle optics (4 atoms, 243 k-points, 30,375-point k-mesh for the optics, 86 bands): 4.9 min on 16 vCPUs (AMD EPYC).", "r²SCAN single point with independent-particle optics (4 atoms, 243 k-points, 30,375-point k-mesh for the optics, 43 bands): 57 s on 16 vCPUs (AMD EPYC).", "r²SCAN single point with independent-particle optics (4 atoms, 196 k-points, 43 bands, k·p interpolation between the k-points): 14 s on 4 vCPUs (AMD EPYC).", "Together these used 1.7 vCPU-hours."]}}